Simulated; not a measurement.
{"formula": "Ba5Sb2AsO", "space_group": "Cmc2_1", "property": "refractive index and optical absorption", "method": {"name": "r²SCAN+rVV10 by independent particles, moved to HSE06's gap, without excitons, local fields, phonons or spin–orbit coupling", "program": "dft", "known_error": "We have no test on magnets, and in our tests on 54 other crystals with direct gaps over 1.2 eV, it missed the refractive index measured below the gap by 3% on average."}, "notes": ["In a magnet one shift for all transitions is crude, and those within an ion's own shell, which colour many such crystals, are missing. If p, d or f levels of Sb form a band edge, spin–orbit coupling mixes them, which can brighten a weak or forbidden transition, though not one that parity forbids.", "Spin–orbit coupling, which is left out, may change the gap and this spectrum.", "The onsets share the error of HSE06's gap. We have no test on such magnets, and in our tests on 44 magnetic insulators of 3d metals HSE06 missed the measured gap by 0.7 eV on average.", "The remaining notes are on the crystal's structure and ground state.", "r²SCAN+rVV10 can choose the wrong magnetic order, or give one to a crystal that really has none."], "caution": "Some of these results are doubtful; see the notes after them.", "values": {"refractive_index_at_long_wavelengths": 3.2, "electronic_permittivity": 10.2, "refractive_index_at_589_nm": 3.16, "refractive_index_at_589_nm_by_polarisation": {"along a": 3.4, "along b": 3.25, "along c": 2.87}, "birefringence_at_long_wavelengths": 0.811, "birefringence_at_589_nm": 0.531, "abbe_number": null, "onset_of_direct_absorption_at_1_per_μm_eV": 0.69, "onset_above_band_gap_eV": 0.12, "onset_of_direct_absorption_at_10_per_μm_eV": 0.85, "direct_absorption_at_589_nm_per_μm": 16, "efficiency_of_an_ideal_solar_cell_0.5_μm_thick_by_direct_absorption_percent": 16.3}, "structure": {"cell": {"a": 5.092, "b": 19.444, "c": 12.717}, "sites": [["Ba", "4a", 0, 0.0465, 0], ["Ba", "4a", 0, 0.1385, 0.2817], ["Ba", "4a", 0, 0.142, 0.6629], ["Ba", "4a", 0, 0.2396, 0.9478], ["Ba", "4a", 0, 0.4976, 0.2319], ["Sb", "4a", 0, 0.3262, 0.6031], ["Sb", "4a", 0, 0.4143, 0.9763], ["As", "4a", 0, 0.3425, 0.3431], ["O", "4a", 0, -0.0149, 0.6953]], "relaxed_in": "r²SCAN+rVV10", "starting_structure": "a calculated one from the Alexandria database"}, "ground_state": {"method": "r²SCAN+rVV10", "program": "dft", "energy_above_hull_meV_per_atom": 78, "magnetic_order": "antiferromagnetic"}, "notes_on_the_results": {"notes": ["Every transition is moved up by 0.22 eV, which makes the least direct gap 0.67 eV, as in HSE06. The band gap in HSE06 is 0.57 eV, and without phonons nothing is absorbed between the two.", "The transition across r²SCAN+rVV10's least direct gap is weak: its Kane energy 2|p|²/m is 0.04 eV, as a mean over polarisations (0.00 along a, 0.10 along b and 0.01 along c). The first transition at that point whose mean Kane energy is 1 eV or more lies 1.61 eV higher.", "The polarisations' onsets lie close together: their spread, from where one reaches 1 per μm to where all do, is 0.07 eV.", "Up to 8 eV, the mean ε₂, smoothed by 0.1 eV, has peaks of 5.7 at 0.9 eV, 5.5 at 1.8 eV, 11 at 2.7 eV and 8.3 at 4.5 eV.", "Light of 589 nm lies above the direct gap, so the index there is the real part of a complex one, which we haven't tested and which can change fast with the wavelength. The mean index rises by 0.5098 from 656 to 486 nm, for an Abbe number of 4.2, which doesn't count, since the crystal absorbs at or near those wavelengths.", "Sunlight (AM1.5G) offers 63.6 mA/cm² above the band gap of 0.57 eV, of which a film 500 nm thick on a mirror, with no reflection at its front, absorbs 58.2 by direct transitions. With only the radiative loss of a perfect absorber with that gap, a film's efficiency would be 16.3%.", "The order of its spins splits polarisations that the given structure makes alike, so the spread of the onsets is unsure, and the birefringence may owe something to that order.", "The remaining notes are on the crystal's structure and ground state.", "The crystal's relaxation moved far from the starting structure.", "In r²SCAN+rVV10, a gap as narrow as this crystal's is often half the real one, or less."]}, "run_times": {"this_property": ["HSE06 single point with band energies (36 atoms, 4 k-points, bands at 9 k-points, spin-polarised): 3.2 min on 32 vCPUs (AMD EPYC).", "r²SCAN+rVV10 single point with independent-particle optics (36 atoms, 72 k-points, 515 bands, k·p interpolation between the k-points, spin-polarised): 15 min on 16 vCPUs (AMD EPYC).", "r²SCAN+rVV10 single point with independent-particle optics (36 atoms, 72 k-points, 1 k-point for the optics, 148 empty bands, spin-polarised): 19 min on 16 vCPUs (AMD EPYC).", "Together these used 11 vCPU-hours."]}}